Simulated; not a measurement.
{"formula": "MgSnAsP", "space_group": "I2_12_12_1", "property": "point defect", "of": {"defect": "Sb on Sn's site"}, "method": {"name": "HSE06 supercell at one k-point, with the atoms held where r²SCAN+rVV10 left them after a search in PBEsol, and corrected for its size", "program": "VASP 6.6.1, with our DFT code for the band gap and the permittivities, and pydefect 0.10.1 for the correction", "known_error": "Twenty donors' levels were 0.13 eV from measured ones on average, but the eight deeper than 0.1 eV were 0.3 off and the worst 1.2."}, "notes": ["Charges from +1 to −1 were calculated, in a supercell of 48 atoms whose images lie 11.1 Å apart. There, at one mean-value k-point, away from Γ, VASP relaxed nine defect structures with PBEsol, and then, with r²SCAN+rVV10, the best at each charge that the defect held. A relaxation stops, often at its first step in the second functional, once it is predicted to gain under 4 meV more in the first or 8 meV in the second, and that gain is counted. One that runs out of steps may have up to 50 meV left. The size correction (after Kumagai and Oba) uses a static permittivity of 10.9 to 11.8 by axis.", "Only the nearest neighbours are listed, so longer bonds may be left out.", "The remaining notes are on the crystal's structure and ground state.", "The gap in r²SCAN+rVV10 is typically 20 to 30% too narrow, by our tests."], "structure": {"cell": {"a": 5.934, "b": 6.011, "c": 11.674}, "sites": [["Mg", "4c", 0, 0.25, 0.1169], ["Sn", "4c", 0, 0.25, 0.6235], ["As", "4a", 0.7562, 0, 0.25], ["P", "4b", 0.25, 0.9916, 0]], "relaxed_in": "r²SCAN+rVV10", "starting_structure": "a calculated one from the Open Quantum Materials Database"}, "values": {"host_band_gap_eV": 1.71, "stable_charges": [1, 0], "transition_levels": [{"charges": "+1/0", "above_valence_band_eV": 1.46, "below_conduction_band_eV": 0.25}]}, "ground_state": {"method": "r²SCAN+rVV10", "program": "our DFT code", "energy_above_hull_meV_per_atom": 3, "magnetic_order": "none"}, "notes_on_the_results": {"notes": ["VASP then ran HSE06 on three of the defect's structures and on the perfect cell, with the atoms held. Those are the states that were stable in r²SCAN or might become so, and the hybrid hasn't tested any other charge. The valence-band top is the perfect cell's highest level, moved by r²SCAN's step from its k-point to the true top, and the gap of 1.7 eV is HSE06's by our DFT code. These values leave out spin–orbit coupling, which narrows the ground state's gap by 0.04 eV.", "As the Fermi level rises through the gap, the defect's charge goes from +1 to 0. (+1/0) lies 1.46 eV above the valence-band top and 0.25 eV below the conduction-band bottom. No negative state was found to be stable in the gap (though the crossing (0/−1) lies only 0.07 eV inside the conduction band).", "Counting from the valence-band top, the study from r²SCAN+rVV10's energies, in the same gap, has (+1/0) at 1.32 eV; (0/−1) at 1.70 eV.", "At a charge of +1, it has 2 P at 2.51 Å and 2 As at 2.61 Å, where Sn had 2 P at 2.53 Å and 2 As at 2.60 Å. At a charge of 0, with one unpaired electron and 83% of the atoms' spin on two As, two P and one Sb, it has 2 P at 2.60 Å and 2 As at 2.68 Å, where Sn had 2 P at 2.53 Å and 2 As at 2.60 Å."]}, "run_times": {"this_property": ["Our DFT code, r²SCAN single point, 2 runs (8 atoms): 4 s (48 k-points) and 14 s (200 k-points) on 4 vCPUs.", "Our DFT code, r²SCAN single point with band energies, 3 runs (8 atoms): from 5 s (5×5×5 k-mesh, bands at 4 k-points) to 22 s (48 k-points, bands at 76 k-points) on 4 vCPUs, summing to 41 s.", "Our DFT code, HSE06 single point with band energies (8 atoms, 75 k-points, bands at 3 k-points): 69 s on 16 vCPUs (AMD EPYC).", "Our DFT code, r²SCAN DFPT Γ-point phonons, permittivity and Born charges with their ground state (8 atoms, 135 k-points, 540-point k-mesh for the density and further k-points of its own for the field's response): 82 s on 16 vCPUs (AMD EPYC).", "pydefect, finite-size charge corrections, 15 runs: 2 to 3 s each on 4 vCPUs, summing to 35 s.", "Its runs, timed or not, include those on the perfect crystal, and the semilocal search for the defect's structures."]}}